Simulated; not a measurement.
{"subject": "Segregation of Cl in place of Al to the coincidence interface of NiAl(110) with Ru(0001)", "series": ["Guests in place of Al at the coincidence interface of NiAl(110) with Ru(0001), in which the guest changes", "Cl in place of Al at the interfaces of NiAl (CsCl type), in which the other material or the faces that meet changes"], "method": "Plane-wave PAW r²SCAN, at a cutoff of 480 eV, with no spin–orbit coupling, zero-point energy or entropy. The periodic cell has 172 sites and one guest for every 0.93 nm² of the interface, 8.1 Å from its images. Its size is fixed, and its second interface, whose atoms are held, is 14.3 Å away across the NiAl. The learned potential PET-MAD proposed forms at the interface from 61 starts. r²SCAN relaxed 9 of those forms, mostly the likeliest to be lowest. The perfect crystal, in a cell of 128 sites, was searched likewise. Throughout, the perfect crystal included, the guest replaces one Al atom. It may prefer another sort of site, which isn't compared here. A guest beside a vacancy wasn't tried, and a large one may lie lower there. Nor was it tried on the sites of the Ru or inside that, where it may lie lower. Relaxations ran to 0.015 eV/Å, looser than the program's default, on 4 k-points with a Gaussian smearing of 0.25 eV. Each energy is a single point on 25 k-points, at a smearing of 0.15 eV, with a search for lower electronic states, extrapolated to no smearing. In those the program solves a few k-points and interpolates to the rest, which isn't its default, and the search's trials take a coarser mesh. The other cells' meshes are about as dense. The other methods are such single points on r²SCAN's lowest structures, scaled to their own volume of NiAl: PBEsol (390 eV, lengths × 0.9993) and RPBE (390 eV, lengths × 1.0186). Neighbours are an element's atoms up to 1.25 times as far as its nearest. A segregation energy is a form's energy less that of the guest's lowest form in the perfect crystal, so a negative one means that the interface binds it. Whether the guest would dissolve or precipitate isn't tested.", "known_errors": "In our tests on 6 cases at interfaces, twice the area moved the lowest segregation energy by 0.04 eV on average (8% of the mean size, and at most 0.11 eV), and the change in the work of separation by 0.07 eV on average (8% of the mean size, and at most 0.18 eV). Harder searches on other potentials found a form over 0.05 eV lower, in the bulk or at the interface, in none of 20 random cases, and on the faces in 4 of 20. None of those tests had a compound wire or SiO2. ", "lab_check": "Too few measurements could be compared to pass or fail our segregation energies at interfaces. Against the only one, a loosely measured enthalpy at Al's interface with Al₂O₃, r²SCAN bound the guest too weakly, by 57% of the measured size.", "clean_interface": {"method": "r²SCAN", "surface_cells_of_wire_and_partner": [8, 15], "angle_between_their_shortest_lattice_vectors_deg": 30.0, "wire_strain_percent": 0, "partner_principal_strains_percent": [-0.2, -2.2], "wire_thickness_A": 14.3, "partner_thickness_A": 8.7, "wire_atoms_in_a_full_layer": 16, "wire_atoms_added_at_the_interface": 0, "wires_outer_layers": [{"atoms": 16, "spacing_from_the_partners_first_layer_A": 2.24}], "pairs_across_the_interface": {"Al-Ru": {"shortest_A": 2.43, "within_3.2_A": {"pairs_per_nm2": 25.9, "mean_A": 2.75}}, "Ni-Ru": {"shortest_A": 2.44, "within_3.24_A": {"pairs_per_nm2": 24.8, "mean_A": 2.77}}}, "work_of_separation_J_m2": 3.7, "work_of_parting_one_layer_within_the_wire_J_m2": 3.58, "found_by": "learned potentials' searches over translations and the number of the wire's formula units, with the lowest forms relaxed in r²SCAN. The orientation and termination were chosen, and the interface was kept sharp."}, "in_the_perfect_crystal": [{"form": "in place of Al", "r²SCAN": {"site_without_the_guest": {"neighbours": "8 Ni at a mean 2.48 Å and 6 Al at a mean 2.86 Å", "Voronoi_volume_A3": 11.7}, "guest_off_that_site_A": 0.49, "guest_to_neighbours_A": {"Ni": [2.34, 2.34, 2.34, 2.34, 2.87, 2.88, 2.88, 2.88], "Al": [2.5, 2.96, 2.96, 2.96, 2.96]}, "guest_Voronoi_volume_A3": 12.8, "largest_move_of_the_host_A": 0.13, "guest_Bader_charge_e": -0.73}}], "at_the_interface": [{"form": "in place of Al, 1.1 Å from the plane", "such_places_per_nm2": 2.16, "r²SCAN": {"site_without_the_guest": {"neighbours": "3 Ru at a mean 2.75 Å, 6 Ni at a mean 2.50 Å and 4 Al at a mean 2.91 Å", "Voronoi_volume_A3": 12.6}, "guest_off_that_site_A": 0.7, "guest_to_neighbours_A": {"Ni": [2.26, 2.33, 2.56, 2.62], "Ru": [2.33], "Al": [2.81, 2.91, 2.93, 3.04]}, "guest_Voronoi_volume_A3": 13.6, "largest_move_of_the_host_A": 0.37, "guest_Bader_charge_e": -0.61, "segregation_energy_eV": -0.82}}, {"form": "in place of Al, 1.1 Å from the plane (the roomiest site)", "such_places_per_nm2": 2.16, "r²SCAN": {"site_without_the_guest": {"neighbours": "6 Ni at a mean 2.49 Å, 3 Ru at a mean 2.74 Å and 4 Al at a mean 2.90 Å", "Voronoi_volume_A3": 12.6}, "guest_off_that_site_A": 0.64, "guest_to_neighbours_A": {"Ni": [2.25, 2.38, 2.49, 2.63], "Ru": [2.35], "Al": [2.82, 2.88, 2.95, 3.01]}, "guest_Voronoi_volume_A3": 13.6, "largest_move_of_the_host_A": 0.37, "guest_Bader_charge_e": -0.62, "segregation_energy_eV": -0.76}}, {"form": "in place of Al, 0.7 Å from the plane", "such_places_per_nm2": 2.16, "r²SCAN": {"site_without_the_guest": {"neighbours": "6 Ni at a mean 2.50 Å, 3 Ru at a mean 2.74 Å and 4 Al at a mean 2.88 Å", "Voronoi_volume_A3": 12.6}, "guest_off_that_site_A": 0.7, "guest_to_neighbours_A": {"Ni": [2.22, 2.27], "Ru": [2.4, 2.46, 2.47], "Al": [2.82, 3.02, 3.08, 3.32]}, "guest_Voronoi_volume_A3": 13.5, "largest_move_of_the_host_A": 0.19, "guest_Bader_charge_e": -0.58, "segregation_energy_eV": -0.67}}, {"form": "in place of Al, 1.1 Å from the plane", "such_places_per_nm2": 2.16, "r²SCAN": {"site_without_the_guest": {"neighbours": "6 Ni at a mean 2.49 Å, 3 Ru at a mean 2.75 Å and 4 Al at a mean 2.88 Å", "Voronoi_volume_A3": 12.5}, "guest_off_that_site_A": 0.56, "guest_to_neighbours_A": {"Ni": [2.22, 2.5, 2.56, 2.73], "Ru": [2.36, 2.39, 2.85], "Al": [2.69, 3.08, 3.22, 3.28]}, "guest_Voronoi_volume_A3": 13.3, "largest_move_of_the_host_A": 0.17, "guest_Bader_charge_e": -0.6, "segregation_energy_eV": -0.57}}, {"form": "in place of Al, 3.2 Å from the plane (the tightest site)", "such_places_per_nm2": 1.08, "r²SCAN": {"site_without_the_guest": {"neighbours": "8 Ni at a mean 2.46 Å and 6 Al at a mean 2.92 Å", "Voronoi_volume_A3": 11.5}, "guest_off_that_site_A": 0.39, "guest_to_neighbours_A": {"Ni": [2.19, 2.22, 2.37, 2.39], "Al": [2.87, 2.9, 2.91, 2.92, 3.17, 3.18]}, "guest_Voronoi_volume_A3": 12.5, "largest_move_of_the_host_A": 0.17, "guest_Bader_charge_e": -0.64, "segregation_energy_eV": -0.39}}, {"form": "in place of Al, 3.2 Å from the plane", "such_places_per_nm2": 1.08, "r²SCAN": {"site_without_the_guest": {"neighbours": "8 Ni at a mean 2.45 Å and 6 Al at a mean 2.91 Å", "Voronoi_volume_A3": 11.5}, "guest_off_that_site_A": 0.4, "guest_to_neighbours_A": {"Ni": [2.19, 2.23, 2.37, 2.37], "Al": [2.85, 2.88, 2.92, 2.93, 3.19, 3.19]}, "guest_Voronoi_volume_A3": 12.4, "largest_move_of_the_host_A": 0.19, "guest_Bader_charge_e": -0.65, "segregation_energy_eV": -0.35}}], "lowest_form": {"segregation_energy_eV": {"r²SCAN": -0.82, "PBEsol": -0.65, "RPBE": -0.63}, "agreement": "The methods agree on the sign. In r²SCAN, PBEsol and RPBE the interface binds the guest. They span 0.19 eV, or 23% of the largest."}, "cohesion": {"method": "The cell is parted between its two materials by 13 Å of vacuum, with a dipole correction, and relaxed. The change in the work of separation is the guest's energy on the faces less that in its lowest form at the interface (Rice and Wang's measure), so a positive one strengthens it and a negative one embrittles it. This is ideal brittle parting, with no plasticity, and it matters only as far as the guest gathers there. r²SCAN relaxed 3 of the potential's forms on the faces. The two materials stay joined at the cell's second interface.", "lab_check": "This sort missed its lab check, of the sign of a guest's effect on adhesion. With the guest in the lowest form that counted on either face, r²SCAN (in some cases r²SCAN+rVV10) had the right sign in 12 of 13 cases where it lowers a measured adhesion, and in 6 of 11 where it raises one (3 of 11 before we found values on oxides' faces unsound, and stopped counting them). With the guest kept on the wire's face those were 9 of 13 and 9 of 11. Most of the measurements are loose, and a bare face can be far more reactive than a real one.", "doubts": ["Some of these results are doubtful; see the notes after them."], "with_the_guest_on_the_face_of_the_wire": {"form": "1.6 Å beyond the outermost plane of the face of NiAl, with one Al site left empty 2.9 Å away", "r²SCAN": {"site_without_the_guest": {"neighbours": "6 Ni at a mean 2.51 Å and 4 Al at a mean 2.89 Å"}, "guest_off_that_site_A": 2.89, "guest_to_neighbours_A": {"Ni": [2.35, 2.36], "Al": [2.37]}, "largest_move_of_the_host_A": 0.13, "guest_Bader_charge_e": -0.72, "change_in_work_function_eV": -0.02, "segregation_energy_eV": -4.11}, "change_in_work_of_separation_eV_per_guest": {"r²SCAN": -3.29, "PBEsol": -2.87, "RPBE": -3.23}, "at_this_coverage": {"r²SCAN": {"J_m2": -0.57, "percent_of_the_clean_work": -15.4}}, "agreement": "The methods agree on the sign. In r²SCAN, PBEsol and RPBE it lowers the work of separation of the interface. They span 0.42 eV, or 13% of the largest."}, "with_the_guest_on_the_face_of_the_other_material": {"form": "1.9 Å beyond the outermost plane of the face of Ru, with one Al site left empty on the other face", "r²SCAN": {"site_without_the_guest": {"neighbours": "6 Ni at a mean 2.51 Å and 4 Al at a mean 2.89 Å"}, "guest_to_neighbours_A": {"Ru": [2.47, 2.48, 2.49]}, "largest_move_of_the_host_A": 0.11, "guest_Bader_charge_e": -0.49, "change_in_work_function_eV": -0.04, "segregation_energy_eV": -4.09}, "change_in_work_of_separation_eV_per_guest": {"r²SCAN": -3.27, "PBEsol": -2.94, "RPBE": -3.24}, "at_this_coverage": {"r²SCAN": {"J_m2": -0.56, "percent_of_the_clean_work": -15.3}}, "agreement": "The methods agree on the sign. In r²SCAN, PBEsol and RPBE it lowers the work of this parting, which isn't the easiest. They span 0.33 eV, or 10% of the largest."}, "notes_on_the_results": {"doubts": ["The clean NiAl parts more easily within itself, so this isn't where the joint would break, and its own atoms may also gain by staying on the other face."]}}, "structure": {"about": "The lowest form at the interface, relaxed in r²SCAN, in Å, from the guest outwards. The interface is normal to z.", "cell": [[0.0, 8.099, 0.0], [-11.454, -4.05, 0.0], [-1.27, 0.0, 22.998]], "atoms": "Cl 0.00 0.00 0.00; Ni 1.31 1.84 -0.15; Ni -1.35 1.90 -0.15; Ru 0.18 0.17 2.32; Ni 1.47 -0.29 -2.07; Ni -1.53 -0.30 -2.11; Al -0.03 1.78 -2.18; Ni -1.67 -2.36 0.04; Al -2.90 -0.20 0.06; Ni 1.67 -2.39 0.04; Al 2.92 -0.16 0.06; Al -0.02 -2.31 -1.98; Ru -2.12 -1.18 2.28; Ru 0.16 -2.53 2.21; Ru -2.16 1.51 2.23; Ru 2.45 -1.22 2.26; Ru 0.18 2.82 2.26; Ru 2.50 1.55 2.15; Al 2.86 1.73 -2.04; Al -2.89 1.74 -2.03; Al -0.02 3.96 0.05; Al -0.02 -0.34 -4.06; Al 2.83 -2.33 -2.08; Al -2.88 -2.32 -2.06; Ni 1.41 3.77 -2.01; Ru -1.38 0.19 4.35; Ru 0.93 -1.17 4.36; Al 2.92 3.60 -0.01; Ni 1.43 1.69 -4.11; Ni -4.35 1.70 -0.03; Ni -1.48 1.68 -4.11; Ru 0.94 1.54 4.37; Ni 4.42 1.70 -0.02; Ni 4.28 -0.29 -2.02; Ni 4.19 -2.28 -0.12; Ni -4.32 -0.27 -2.02; Ni -4.32 -2.23 -0.17; Ni 1.40 -2.37 -4.05; Ni -1.45 -2.37 -4.05; Ru -2.06 -3.86 2.27; Ru -4.39 0.18 2.23; Al 2.84 -0.34 -4.07; Ni -1.46 -4.32 -2.01; Al -2.90 -0.34 -4.08; Ru 4.72 0.22 2.24; Ru -1.37 -2.51 4.40; Al -2.97 -4.39 0.02; Ru -1.37 2.87 4.35; Ru 3.21 0.18 4.36; Ru 2.42 4.31 2.27; Al -0.03 3.73 -4.07; Ru -4.41 -2.55 2.26; Ru -3.66 -1.18 4.35; Ru -3.67 1.53 4.36; Ru 4.73 2.87 2.25; Ru 3.24 -2.51 4.35; Ni 4.29 3.74 -2.04; Ru 0.91 4.22 4.35; Ru 3.21 2.89 4.35; Ni 4.26 1.69 -4.07; Ni -4.32 1.69 -4.05; Al 2.84 3.72 -4.06; Ni 1.40 -0.37 -6.09; Ni -1.46 -0.37 -6.09; Al 5.70 1.73 -2.08; Al -0.03 1.66 -6.10; Ni 4.28 -2.36 -4.07; Ni -4.33 -2.37 -4.08; Ni -4.33 -4.36 -2.04; Ru 0.17 0.19 6.50; Al -0.03 -2.39 -6.08; Al -2.89 -4.38 -4.06; Al 5.68 3.82 0.05; Ru -3.65 -3.86 4.36; Ru 0.16 -2.51 6.44; Ru -2.11 -1.16 6.50; Al 2.84 1.66 -6.11; Al -2.91 1.65 -6.10; Ru -2.15 1.54 6.46; Al 5.69 -0.34 -4.07; Ru 2.46 -1.17 6.49; Ru 2.47 1.54 6.46; Ru 0.17 2.87 6.50; Al 2.83 -2.39 -6.08; Al -2.89 -2.39 -6.09; Ru -4.40 -5.20 2.25; Al -5.68 -4.38 0.03; Ni 1.40 3.68 -6.09; Ru -5.94 0.19 4.36; Ni 4.26 -0.37 -6.10; Ni -4.33 -0.38 -6.10; Ni -1.46 -4.42 -6.09; Ru 4.81 5.58 2.23; Ru -5.95 -2.51 4.33; Ru -4.41 0.18 6.48; Ru -2.11 -3.87 6.50; Al 5.70 3.71 -4.07; Ru 4.75 0.19 6.48; Al -0.04 -0.40 -8.12; Ru 2.45 4.25 6.49; Ru -4.44 -2.51 6.50; Ni 4.26 3.69 -6.10; Al 5.69 5.78 -2.04; Ni 1.40 1.63 -8.12; Ni -1.47 1.63 -8.11; Al 5.69 1.65 -6.10; Ru 4.75 2.89 6.49; Ni 1.38 -2.42 -8.10; Ni -1.45 -2.42 -8.10; Al 2.82 -0.40 -8.13; Al -2.89 -0.40 -8.12; Ni -4.33 -4.41 -6.09; Ru -1.37 0.27 8.58; Ru 0.88 -1.18 8.57; Ru 0.98 1.54 8.63; Al -0.04 3.65 -8.12; Ru -5.95 -5.21 4.35; Ru -1.37 2.82 8.58; Ru -1.36 -2.51 8.71; Ru 3.19 0.19 8.59; Ni 4.25 1.62 -8.15; Al 2.82 3.65 -8.12; Ni -4.32 1.62 -8.13; Ru -3.63 -1.22 8.58; Ru -4.41 -5.21 6.48; Ni 4.25 -2.42 -8.10; Ni -4.33 -2.42 -8.10; Ru 3.22 -2.51 8.58; Ru -3.73 1.54 8.66; Ru 3.19 2.90 8.59; Ru 0.88 4.27 8.57; Al -2.89 -4.45 -8.12; Ru 4.76 5.59 6.50; Al 5.70 -0.40 -8.12; Ru -3.63 -3.79 8.58; Al 5.70 5.71 -6.10; Al -0.04 1.59 -10.09; Ni 1.38 -0.46 -10.18; Ni -1.46 -0.45 -10.18; Ru -5.93 0.21 8.59; Al -0.04 -2.48 -10.17; Al 5.69 3.65 -8.12; Al 2.80 1.57 -10.19; Al -2.88 1.58 -10.17; Al 2.81 -2.46 -10.08; Al -2.89 -2.46 -10.07; Ru -6.01 -2.51 8.60; Ni 1.39 3.61 -10.18; Al -1.31 -0.71 10.80; Al 1.58 -0.34 10.79; Ni -0.11 1.54 10.86; Ni 4.25 -0.42 -10.15; Ni -4.33 -0.43 -10.15; Ni 0.36 -2.51 10.81; Ni -1.47 -4.49 -10.18; Ni -2.56 1.54 10.86; Ni 3.09 1.54 10.84; Al 1.58 3.43 10.79; Ni -2.99 -2.51 10.83; Al -1.31 3.80 10.80; Ni 4.24 3.58 -10.15; Al -4.22 -0.33 10.80; Al 4.41 -0.46 10.79; Ru -5.93 -5.22 8.59; Ni 2.95 -2.51 11.02; Al 5.70 1.58 -10.13; Ni -4.32 -4.51 -10.15; Al 4.41 3.55 10.79; Ni -5.73 1.54 10.84; Al -4.22 -4.69 10.80; Ni -5.53 -2.51 11.00; Al 5.69 5.63 -10.11"}, "run_times": ["relaxations with the learned potential PET-MAD, which propose the guest's sites, 3 runs (128 to 172 atoms): 70 to 405 s each on 16 vCPUs (AMD EPYC, Intel Xeon).", "r²SCAN relaxation, 14 runs (128 to 172 atoms): 86 to 2,185 s each on 8 vCPUs (AMD EPYC, Intel Xeon).", "r²SCAN single point, with a search for lower electronic states, in the DFT code, 2 runs (128 to 172 atoms): 30 to 83 s each on one H200.", "r²SCAN single point, with a search for lower electronic states, in the DFT code, 8 runs (128 to 172 atoms): 483 to 2,711 s each on 16 vCPUs (AMD EPYC, AMD EPYC 9755, Intel Xeon).", "PBEsol stresses of the perfect crystal, for its lattice, in the DFT code (2 atoms): 5 s on 16 vCPUs (AMD EPYC).", "PBEsol single point, with a search for lower electronic states, in the DFT code, 2 runs (128 to 172 atoms): 158 to 893 s each on 16 vCPUs (Intel Xeon).", "PBEsol single point, with a search for lower electronic states, in the DFT code (128 atoms): 18 s on one H200.", "RPBE stresses of the perfect crystal, for its lattice, in the DFT code (2 atoms): 7 s on 16 vCPUs (AMD EPYC).", "RPBE single point, with a search for lower electronic states, in the DFT code, 2 runs (128 to 172 atoms): 85 to 1,079 s each on 16 vCPUs (AMD EPYC 9755, Intel Xeon).", "RPBE single point, with a search for lower electronic states, in the DFT code (128 atoms): 18 s on one H200.", "PBEsol single point, with a search for lower electronic states, in the DFT code, 4 runs (172 atoms): 29 to 40 s each on one H100.", "RPBE single point, with a search for lower electronic states, in the DFT code, 4 runs (172 atoms): 29 to 42 s each on one H100.", "r²SCAN relaxation (172 atoms): 15 s on one H200.", "r²SCAN relaxation, 4 runs (172 atoms): 15 to 20 s each on one H100.", "r²SCAN single point, with a search for lower electronic states, in the DFT code, 2 runs (172 atoms): 87 to 90 s each on one H100."]}